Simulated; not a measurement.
{"formula": "Ti4AlSi7", "space_group": "I-4m2", "property": "plasma frequency and Fermi velocity", "method": {"name": "r²SCAN", "program": "The DFT code and BoltzTraP2 26.3.1", "known_error": "In our tests on 28 metals, its plasma frequencies missed the measured ones by 13% in the median and were mostly too high, most of all in the magnets Fe and FeSn, at 1.7 and 2.6 times the measured."}, "notes": ["BoltzTraP2 interpolated the bands from 335 irreducible k-points. The sums over the Fermi surface are at 300 K, without spin–orbit coupling. The plasma frequency is Drude's, unscreened. All electrons are taken to have one mean free path λ, which isn't calculated. Correlations that make electrons heavier are left out."], "structure": {"cell": {"a": 3.569, "c": 27.042}, "sites": [["Ti", "4e", 0, 0, 0.1768], ["Ti", "4f", 0, 0.5, 0.0762], ["Al", "2a", 0, 0, 0], ["Si", "2b", 0, 0, 0.5], ["Si", "2c", 0, 0.5, 0.25], ["Si", "2d", 0, 0.5, 0.75], ["Si", "4e", 0, 0, 0.3471], ["Si", "4f", 0, 0.5, 0.5933]], "relaxed_in": "r²SCAN", "starting_structure": "a calculated one, made by putting other elements into a structure from the Materials Project or the Crystallography Open Database and relaxing it with the learned potential PET-OMat"}, "values": {"plasma_frequency_eV": 2.52, "rms_fermi_velocity_1e5_m_per_s": 3.48, "resistivity_times_mean_free_path_1e-16_ohm_m2": 29.3, "lowest_plasma_frequency_eV": 1.69, "highest_plasma_frequency_eV": 2.84, "resistivity_times_mean_free_path_along_best_axis_1e-16_ohm_m2": 23.4, "resistivity_times_mean_free_path_along_worst_axis_1e-16_ohm_m2": 59.1}, "ground_state": {"method": "r²SCAN", "program": "dft", "energy_above_hull_meV_per_atom": 0, "magnetic_order": "none"}, "notes_on_the_results": {"notes": ["The plasma frequency is 2.84 eV in the ab plane and 1.69 along c, with a root mean square of 2.52. On their own k-mesh, these sums have 0.29 states per eV and atom at the Fermi level.", "The resistivity times λ is 23.4 × 10⁻¹⁶ Ω m² in the ab plane and 59.1 along c, with a harmonic mean of 29.3."]}, "run_times": {"this_property": ["r²SCAN single point with band energies (12 atoms, 256 k-points, bands at 63 k-points): 26 s on 4 vCPUs (AMD EPYC).", "r²SCAN single point with band energies, 4 runs (12 atoms, 256 k-points): from 14 s (bands at 132 k-points) to 22 s (bands at 320 k-points) on 16 vCPUs (AMD EPYC), summing to 75 s.", "BoltzTraP2, band interpolation and Boltzmann transport, 3 runs (12 atoms, 5 bands): from 2 s (132 irreducible k-points) to 3 s (335 irreducible k-points) on 4 vCPUs (AMD EPYC), summing to 8 s.", "Together these used 22 vCPU-minutes."]}}